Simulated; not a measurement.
{"formula": "LaRhPdGe2", "space_group": "P4/nmm", "property": "Bader charges", "method": {"name": "r²SCAN, with Bader's analysis of the density", "program": "our DFT code", "known_error": "In our tests on over 100 crystals, our DFT code's and VASP's mean charges of an element differed by 0.01 e in the median, and by about 0.3 e at most, in perchlorates, where our DFT code's match a calculation with all the electrons."}, "notes": ["A Bader charge is not an oxidation state: in a salt it's usually smaller, and in an alloy it also counts how the atoms share the space.", "Our own script averages the atoms' charges, and gives any maximum of the density on a bond between two like atoms of a non-metal or metalloid to those atoms.", "Electrons between the atoms, as in an electride, count as an atom's unless the density has a maximum there."], "caution": "The crystal's structure or ground state is in some doubt; see the notes after the results.", "structure": {"origin_choice": 2, "cell": {"a": 4.28, "c": 10.367}, "sites": [["La", "2c", 0.25, 0.25, 0.2533], ["Rh", "2a", 0.75, 0.25, 0], ["Pd", "2c", 0.25, 0.25, 0.6324], ["Ge", "2b", 0.75, 0.25, 0.5], ["Ge", "2c", 0.25, 0.25, 0.8768]], "relaxed_in": "r²SCAN", "starting_structure": "a calculated one from the Materials Project"}, "values": {"mean_charges_e": {"La": 1.61, "Rh": -0.65, "Pd": -0.89, "Ge": -0.04}, "mean_basin_volumes_Å3": {"La": 21.1, "Rh": 19.5, "Pd": 20.3, "Ge": 17.0}}, "ground_state": {"method": "r²SCAN", "program": "our DFT code", "energy_above_hull_meV_per_atom": 2, "magnetic_order": "none"}, "notes_on_the_results": {"notes": ["The remaining notes are on the crystal's structure and ground state.", "Learned potentials relaxed some other structures of this formula and put them higher, and DFT didn't calculate them, so one may still be lower."]}, "run_times": {"this_property": ["Our DFT code, r²SCAN single point with Bader charges (10 atoms, 486 k-points): 36 s on 4 vCPUs (AMD EPYC)."]}}